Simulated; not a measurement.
{"formula": "Pd5P", "space_group": "C2/m", "property": "orbital make-up of the electronic states", "method": {"name": "r²SCAN, with Löwdin's projections of the states", "program": "our DFT code", "known_error": "In our tests on 61 crystals, our DFT code and VASP agreed within 0.05 eV on a centre and 1 point on a share nine times in ten, but another choice of orbitals often changes a share by 10 to 60% of itself, and typically moves a centre by 0.1 eV, or by 0.3 for an early metal's d and 0.7 for a metal's p."}, "notes": ["Our DFT code projects the states on free atoms' orbitals, made orthogonal by Löwdin's method, and our own script averages over energy, so counts and shares are approximate.", "A shell's centre is the mean energy of the middle 80% of its filled states, over all its element's atoms, and its marks are the means around their 10% and 90% points. Its count includes its share of the bonds, so a formally empty shell has one too.", "Energies are from the Fermi level, and states are counted down to −12 eV, or −17 for P 3p. A shell may have gaps between its marks, so its centre is a mean and needn't be a level. Weight in a distant band can pull a mark far out, and the centre too.", "Densities of states are of both spins, and are converged to about 5%, except beside narrow peaks and in dips. Those at the Fermi level are averaged over about 0.1 eV, so beside a steep edge they take in its tail.", "The rest of the states lies in shells that aren't named, such as most elements' outer s, or in no orbital, as between the atoms. Most metals' empty p shells aren't projected on, so their neighbours' counts and shares take in part of that weight."], "structure": {"cell": {"a": 5.481, "b": 8.757, "c": 8.071, "beta": 112.75}, "sites": [["Pd", "4g", 0, 0.1666, 0], ["Pd", "4i", 0.2196, 0, 0.4593], ["Pd", "4i", 0.3005, 0, 0.8337], ["Pd", "8j", 0.0295, 0.2686, 0.6792], ["P", "4i", 0.3064, 0, 0.2021]], "relaxed_in": "r²SCAN", "starting_structure": "a calculated one, made by putting other elements into a structure from the Materials Project or the Crystallography Open Database and relaxing it with the learned potential PET-OMat"}, "values": {"filled_shells": {"Pd 4d": {"electrons_per_atom": 9.2, "centre_eV": -2.83, "lower_mark_eV": -5.0, "upper_mark_eV": -0.9}, "P 3p": {"electrons_per_atom": 3.3, "centre_eV": -5.66, "lower_mark_eV": -6.8, "upper_mark_eV": -1.6}}, "states_at_the_fermi_level_per_eV_per_atom": 0.46, "mean_states_per_eV_per_atom_in_ranges_from_the_fermi_level": {"−1.5 to 0 eV": 1.28, "−0.3 to 0 eV": 0.5, "0 to 0.3 eV": 0.43, "0 to 1.5 eV": 0.35}, "shares_at_the_fermi_level_percent": {"Pd 4d": 65, "P 3p": 14, "the rest": 21}, "states_at_the_fermi_level_per_eV_per_atom_of_its_element": {"Pd 4d": 0.36, "P 3p": 0.4}}, "ground_state": {"method": "r²SCAN", "program": "our DFT code", "energy_above_hull_meV_per_atom": 26, "magnetic_order": "none"}, "notes_on_the_results": {"notes": ["Within 1.5 eV of the Fermi level the density of states, per eV and atom and averaged over about 0.1 eV, is highest (2.00) at −1.20 eV. Within 1.5 eV of the Fermi level it is lowest (0.30) at +1.45 eV."]}, "run_times": {"this_property": ["Our DFT code, r²SCAN single point with density of states (12 atoms, 320 k-points, 2,025-point k-mesh for the density of states): 56 s on 16 vCPUs (AMD EPYC)."]}}